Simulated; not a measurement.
{"formula": "MgZnS2", "space_group": "Pmc2_1", "property": "doping limits", "method": {"name": "r²SCAN supercells of the charged native defects, at one k-point, corrected for their size, and set against HSE06's band edges", "program": "VASP 6.6.1, with our DFT code for the band edges and the permittivity, and pydefect 0.10.1 for the correction", "known_error": "Where two crystals' limits differed by 0.75 eV or more, the one with the lower value had reached the higher measured carrier density in 26 of 26 p-type pairs, mostly against three oxides, and 36 of 47 n-type ones, and in wide gaps the limits can be too hopeful by 0.7 eV or more."}, "notes": ["The limits are from vacancies of Mg, Zn and S; interstitial Mg, Zn and S; the antisites S on Mg, S on Zn, Mg on S and Zn on S. Net charges are in brackets, with any spin. With its electrons paired, each is taken at its usual charges, or, if it has none, at growing charges of both signs, up to one that is too great for it, and beyond 4 only as far as its ions' full charges lead. Unpaired electrons are tried where one of those states has a level for them. A listed state needn't be the defect's stable one anywhere in the gap, and at a high charge may include carriers that the host traps beside it. The supercell has 48 atoms, and its images lie 10.1 Å apart. There, at one mean-value k-point, away from Γ, VASP relaxed 80 defect structures with PBEsol, and then, with r²SCAN, each defect's best at each charge that it held. A relaxation stops, often at its first step in the second functional, once it is predicted to gain under 4 meV more in the first or 8 meV in the second, and that gain is counted. One that runs out of steps may have up to 50 meV left. The size correction (after Kumagai and Oba) uses a static permittivity of 7.1 to 7.6 by axis.", "A limit is the Fermi level at which the first of these native defects costs nothing, and says nothing of whether a dopant dissolves or is shallow.", "The remaining notes are on the crystal's structure and ground state.", "The gap in r²SCAN is typically 20 to 30% too narrow, by our tests."], "structure": {"cell": {"a": 3.906, "b": 6.795, "c": 6.368}, "sites": [["Mg", "2a", 0, 0.1708, 0], ["Zn", "2b", 0.5, 0.336, 0.5], ["S", "2a", 0, 0.1737, 0.3853], ["S", "2b", 0.5, 0.3434, 0.8679]], "relaxed_in": "r²SCAN", "starting_structure": "a calculated one from the Alexandria database"}, "values": {"host_band_gap_eV": 3.88, "p_type_limit_above_valence_band_eV": 0.22, "n_type_limit_below_conduction_band_eV": 0.11, "growth_for_these_limits": "the best for each doping"}, "ground_state": {"method": "r²SCAN", "program": "our DFT code", "energy_above_hull_meV_per_atom": 26, "magnetic_order": "none"}, "notes_on_the_results": {"notes": ["Aligned by the mean electrostatic potential, HSE06's valence-band top lies 0.45 eV below r²SCAN's, and its conduction-band bottom 0.13 eV above r²SCAN's, whose gap is 3.30 eV with the supercell's settings. The chemical potentials are bounded by the crystal's competing phases, calculated in our DFT code with r²SCAN at 0 K. Any lower form of its own formula is ignored. These energies put the crystal 26 meV per atom above its competing phases of other formulas, which is within the functional's error, so it is taken as level with them, which narrows the chemical potentials' range or fixes them.", "p-type limit: 0.22 eV, counted from the valence-band top into the gap. With the Fermi level there, interstitial Mg (2+) costs nothing. This is with chemical potentials, counted from the elements at 0 K, of −3.35 eV for Mg, −1.96 eV for Zn and 0.00 eV for S, in equilibrium with elemental S, solid MgS from the Materials Project and solid ZnS from the Materials Project.", "In that growth, with the Fermi level at the valence-band top, the formation energies, in the order in which the donors would pin it, are −0.44 eV for interstitial Mg (2+), 0.09 eV for the S vacancy (2+), 0.14 eV for interstitial Zn (2+), 0.84 eV for S on Mg (3+, spin 1/2), 0.61 eV for S on Mg (2+), 1.32 eV for Mg on S (4+), 1.70 eV for Zn on S (4+), 1.74 eV for S on Mg (4+), 0.93 eV for S on Zn (2+), 1.41 eV for S on Zn (3+, spin 1/2), 2.31 eV for S on Zn (4+), 2.58 eV for Mg on S (3+, spin 1/2), 2.70 eV for Zn on S (3+, spin 1/2), 0.97 eV for S on Mg (+, spin 1/2), 1.33 eV for S on Zn (+, spin 1/2), 2.86 eV for Zn on S (2+), 3.58 eV for Mg on S (2+), 2.41 eV for interstitial Zn (+, spin 1/2), 2.53 eV for the S vacancy (+, spin 1/2), 2.98 eV for interstitial Mg (+, spin 1/2), 4.86 eV for Zn on S (+, spin 1/2) and 6.02 eV for Mg on S (+, spin 1/2). Where a defect costs more at a greater charge, by these energies it never takes that charge with the Fermi level in the gap. Interstitial Mg (2+) has 6 S at 2.52 to 2.75 Å, 2 Zn at 2.74 Å and 1 Mg at 2.85 Å.", "n-type limit: 0.11 eV, counted from the conduction-band bottom into the gap. With the Fermi level there, the Mg vacancy (2−) costs nothing. The mean of this limit and that from DD-RSH-CAM's edge is too near zero to tell whether n-type doping is hindered. This is with chemical potentials, counted from the elements at 0 K, of −1.39 eV for Mg, 0.00 eV for Zn and −1.96 eV for S, in equilibrium with elemental Zn, solid MgS from the Materials Project and solid ZnS from the Materials Project.", "In that growth, with the Fermi level at the conduction-band bottom, the formation energies, in the order in which the acceptors would pin it, are −0.21 eV for the Mg vacancy (2−), −0.13 eV for the Zn vacancy (2−), 1.50 eV for interstitial S (2−), 3.11 eV for S on Mg (4−), 1.90 eV for the S vacancy (2−), 3.09 eV for the S vacancy (3−, spin 1/2), 3.53 eV for S on Mg (3−, spin 1/2), 5.17 eV for Zn on S (4−), 4.13 eV for Zn on S (3−, spin 1/2), 2.91 eV for S on Mg (2−), 3.13 eV for Zn on S (2−), 6.45 eV for Mg on S (4−), 5.42 eV for Mg on S (3−, spin 1/2), 2.04 eV for the S vacancy (−, spin 1/2), 2.11 eV for the Mg vacancy (−, spin 1/2), 2.19 eV for the Zn vacancy (−, spin 1/2), 4.89 eV for Mg on S (2−), 2.55 eV for interstitial S (−, spin 1/2), 2.98 eV for Zn on S (−, spin 1/2), 4.42 eV for S on Mg (−, spin 1/2) and 4.51 eV for Mg on S (−, spin 1/2). Where a defect costs more at a greater charge, by these energies it never takes that charge with the Fermi level in the gap. Around the Mg vacancy (2−), its 4 nearest S (at first 2.44 Å away) move about 0.05 Å inwards.", "HSE06 often falls short in a gap this wide. DD-RSH-CAM, a hybrid whose exact exchange follows the crystal's screening in r²SCAN, puts the band edges 4.8 eV apart, by our DFT code and without spin–orbit coupling. With its edges in place of HSE06's, the same defects would give a p-type limit of 0.79 eV and an n-type limit of 0.45 eV. In our tests on four oxides and nitrides, published n-type limits lay within about 0.2 eV of DD-RSH-CAM's, and three p-type ones between the two hybrids'."]}, "run_times": {"this_property": ["Our DFT code, r²SCAN single point (8 atoms, 54 k-points): 7 s on 4 vCPUs (AMD EPYC).", "Our DFT code, HSE06 single point with band energies (8 atoms, 45 k-points, bands at 1 k-point): 25 s on 16 vCPUs (AMD EPYC).", "Our DFT code, r²SCAN single point with band energies (8 atoms, 128 k-points, bands at 4 k-points): 10 s on 4 vCPUs (AMD EPYC).", "Our DFT code, r²SCAN DFPT Γ-point phonons, permittivity and Born charges with their ground state (8 atoms, 54 k-points, further k-points of its own for the field's response): 44 s on 16 vCPUs (Intel Xeon).", "pydefect, finite-size charge corrections, 123 runs: 2 to 4 s each on 4 vCPUs, summing to 6.1 min.", "Our DFT code, r²SCAN DFPT permittivity and Born charges with their ground state (8 atoms, 54 k-points, further k-points of its own for the field's response): 43 s on 4 vCPUs (AMD EPYC).", "Our DFT code, RPA@r²SCAN dielectric matrix at one q-point with its ground state (8 atoms, 4 k-points, 705 empty bands, 150 eV screening cutoff): 14 s on 16 vCPUs (AMD EPYC).", "Our DFT code, DD-RSH-CAM single point (8 atoms, 45 k-points): 22 s on 16 vCPUs (AMD EPYC).", "Our DFT code, DD-RSH-CAM's screened stand-in single point with band energies (8 atoms, 45 k-points, bands at 1 k-point): 36 s on 16 vCPUs (AMD EPYC).", "Its runs, timed or not, include those on the perfect crystal, and any on an element, but not those behind its hull of competing phases."]}}